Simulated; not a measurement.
{"subject": "A step of wet etching: the As–O bond of As(OH)₂–OAs(OH)₂, attacked in water by HF with H₃O⁺, with 3 further water molecules", "context": "The cluster is a free molecule that stands for one site of the native oxide of a III–V compound of As, with no lattice to hold it. The etchant is met in acidified HF. Clusters and etchants are crossed systematically, so this needn't be a workable etch, and one step's rate isn't a film's etch rate.", "cluster_smiles": "O[As](O)[O:2][As:1](O)O", "etchant_smiles": "[FH:3].[OH3+]", "numbered_atoms": "1 is the centre, 2 leaves it, and 3 or an atom like it attacks. Protons on N, O, S and halogens are free to move, so the names are of the starting forms.", "total_charge": 1, "method": {"search": "A learned potential (OrbMol-v2), with a correction for the solvent that we fitted to DFT, searched at random for the complexes, intermediates and saddles, with protons passing directly or by way of the other molecules. It kept only paths on which the named etchant breaks the named bond, though a water may bind the centre too, and which leave the cluster's other bonds whole. So an attack by another of the molecules, on another bond or on a capping group may be faster. Most of that search ran on a quicker network that we taught to copy the potential, which then refined the lowest. All structures are closed shells, so no path by way of radicals, or of the solid's own electrons and holes, was searched.", "structures_and_vibrations": "B3LYP-D4 in PySCF, in a C-PCM continuum of water with SMD's radii (but at least 2 Å for metals), then converged the lowest candidates, followed each saddle downhill to both its ends by relaxations in short steps, and gave the vibrations, by differences of its forces. Its basis is def2-SVP on H to F, and def2-TZVP on heavier atoms without the main groups' f functions, with diffuse functions on N, chalcogens and halogens. Every structure, vibration and energy here is from DFT or beyond. ", "energies": "Final energies are single points by PySCF, in the def2-TZVPD basis with density fitting, in SMD's continuum of water at 25 °C, with SMD18's radii for Br and I and at least 2 Å for each metal. Elements past Kr have def2's scalar-relativistic core potentials, and there is no other relativity, no spin–orbit coupling and no counterpoise correction. The second continuum is C-PCM, with 1.2 times the van der Waals radii (1.32 Å for H, and at least 2.4 Å for metals) and no surface tensions. The values in a vacuum are on the same structures. There most ions with two or more negative charges don't bind their last electrons, which only the basis holds in. CCSD(T) is a composite estimate of its basis limit in a vacuum, with ωB97M-V's solvation energy added: Hartree–Fock in quadruple zeta, MP2's correlation extrapolated from triple and quadruple zeta (both by PySCF), and Psi4's DLPNO-CCSD(T) less its local MP2 in triple zeta, with its normal cut-offs, but for a tight one on pairs and looser ones on triples. The bases are jun-cc-pV(n+d)Z for H, B to F and Al to Cl, cc-pwCVnZ for the d block, and aug-cc-pwCVnZ less its highest diffuse shell for the heavier p block, with core potentials from Cu on. The d block's outer cores and the heavier p block's d shells are correlated, and other cores are frozen. On 14 small reactions of ours, the local approximation was 0.014 eV (0.6% of their mean size) from canonical CCSD(T) on average, and at most 0.04 eV (3%), and bound every complex a little too weakly.", "charges_and_bond_orders": "Charges, Wiberg's bond orders (both in intrinsic atomic orbitals) and frontier levels are ωB97M-V's in SMD. Atoms are numbered by their lines in that point's own structure, and angles are in degrees.", "free_energies": "A free energy adds to each method's energy the zero-point and thermal terms of a rigid rotor and harmonic oscillator, with Grimme's free-rotor entropy for soft modes, at 1 mol/L. Each state is the lowest arrangement that was found for it, with no symmetry number or entropy of conformers, so values are for one bond. Changes of conformer and of hydrogen bonds, the moves of protons away from an intermediate's centre or within the reactants' and products' complexes, and a metal's uptake of water are all taken to be fast.", "barriers_and_rates": "The barrier is the largest rise in free energy along the path, from the separate reactants, their complex, or any intermediate that is reached before that rise's top. B3LYP-D4, with estimated thermal terms, judges which minima off the path are so reached. But where such a minimum seemed deep enough to raise the barrier, and its way in lay within about 30 kJ/mol of that top, ωB97M-V at 25 °C settles it for all methods. Every method's barrier is along the path that is lowest by ωB97M-V, which needn't be its own lowest. Rates are Eyring's, with no tunnelling or recrossing. The continuum is that of pure water at 25 °C at every temperature, which is a rough stand-in for a hot or concentrated bath, and its own entropy is counted in the energy. Bringing molecules together costs a gas's entropy here, so a barrier from the separate reactants probably grows too fast with temperature, by roughly 15 kJ/mol in 100 K, and these rates give no reliable activation energy."}, "known_errors": "These calculations missed their check against measurements, in every method. On 31 measured rates of molecules in water, ωB97M-V's barriers are 13 kJ/mol (17%) off on average, which is over a hundredfold in rate. It orders 49 of 53 clearly different pairs of molecules' rates rightly, but its differences are about as far off as the measured ones are large. Against 19 etch rates of Si, Ge and their compounds, each taken as one site's barrier, it's 27 kJ/mol (30%) off, and orders only 16 of 21 clear pairs rightly, so it doesn't predict selectivities. Its 22 activation energies are 30 kJ/mol (51%) too low on average. No molecule tested an oxidation, fluoride's attack on Si, or any bond of Si or Ge but Si–O, and nothing tested HfO₂, ZrO₂, a low-k film or any III–V compound but AlN. In our own tests, three new searches in place of the one, with an earlier and less thorough way of following them up, moved 102 barriers by 4 kJ/mol (6%) on average, 13 of them by over 10, and by at most 26. Converging and vibrating the structures again in a triple-zeta basis on every atom moved 21 smaller cases' barriers by 1.2 kJ/mol (1.4%) on average, and by at most 4. The forces leave out the grid's response. Adding it, on a finer grid, moved 34 structures' free energies by 0.3 kJ/mol on average (0.4% of a typical barrier), and by at most 3.", "separate_reactants": {"about": "The zero of every level is the cluster alone at 1 mol/L, and the etchant together with its waters at 1 mol/L, each in the continuum. That leaves out the coming together of HF and H₃O⁺ from a dilute bath, whose free energy is +21 kJ/mol by ωB97M-V at 1 mol/L, from three waters round each.", "cluster": {"centre": "As5", "centre's_charge": 1.36, "centre's_neighbours": [{"atoms": "As5–O4", "group": "O(As), which leaves", "length_ang": 1.821, "bond_order": 0.78, "charge": -0.9, "hydrogen_bonds_accepted": 0}, {"atoms": "As5–O6", "group": "OH", "length_ang": 1.848, "bond_order": 0.74, "charge": -0.83, "hydrogen_bonds_accepted": 1, "angle_from_the_leaving_atom": 98}, {"atoms": "As5–O7", "group": "OH", "length_ang": 1.797, "bond_order": 0.83, "charge": -0.86, "hydrogen_bonds_accepted": 0, "angle_from_the_leaving_atom": 99}], "highest_filled_eV": -9.56, "lowest_empty_eV": 1.063}, "etchant_with_its_waters": {"molecules": "HF + H₃O⁺ + 3 H₂O", "highest_filled_eV": -12.274, "imaginary_modes_counted_as_real_per_cm": ["30i"]}}, "mechanism": "direct: no adduct of the new group was found to lie on the path", "lowest_path_found": [{"point": "the reactants' complex", "molecules": "As₂H₄O₅ + HF + H₃O⁺ + 3 H₂O", "free_energy_at_25_C_kJ_per_mol": {"ωB97M-V": 16.6, "PBE0-D3(BJ)": 11.3, "r²SCAN-D4": 13.5, "LC-ωPBE-D3(BJ)": 17.9, "ωB97M-V in C-PCM": 24.4}, "energy_without_thermal_terms_by_ωB97M-V_kJ_per_mol": -53.5, "centre": "As5", "centre's_charge": 1.36, "centre's_neighbours": [{"atoms": "As5–O4", "group": "O(As), which leaves", "length_ang": 1.847, "bond_order": 0.73, "charge": -0.86, "hydrogen_bonds_accepted": 1}, {"atoms": "As5–O6", "group": "OH", "length_ang": 1.794, "bond_order": 0.85, "charge": -0.85, "hydrogen_bonds_accepted": 0, "angle_from_the_leaving_atom": 98}, {"atoms": "As5–O7", "group": "OH", "length_ang": 1.832, "bond_order": 0.77, "charge": -0.83, "hydrogen_bonds_accepted": 1, "angle_from_the_leaving_atom": 98}]}, {"point": "saddle 1", "what": "Between the two ends of its descents, As5–F8 forms, As5–O4 breaks, H19 moves from F8 to O12 and H26 moves from O12 to O9.", "unstable_mode_per_cm": "182i", "that_mode_mostly_changes": ["F8–H19", "O12–H19", "As5–F8", "O9–H26"], "free_energy_at_25_C_kJ_per_mol": {"ωB97M-V": 51.2, "PBE0-D3(BJ)": 53.4, "r²SCAN-D4": 50.3, "LC-ωPBE-D3(BJ)": 58.1, "ωB97M-V in C-PCM": 57.6}, "energy_without_thermal_terms_by_ωB97M-V_kJ_per_mol": -6.3, "centre": "As5", "centre's_charge": 1.4, "centre's_neighbours": [{"atoms": "As5–O4", "group": "OH(As), which leaves", "length_ang": 1.981, "bond_order": 0.54, "charge": -0.74, "hydrogen_bonds_accepted": 0}, {"atoms": "As5–O6", "group": "OH", "length_ang": 1.82, "bond_order": 0.79, "charge": -0.81, "hydrogen_bonds_accepted": 1, "angle_from_the_leaving_atom": 88}, {"atoms": "As5–O7", "group": "OH", "length_ang": 1.802, "bond_order": 0.83, "charge": -0.82, "hydrogen_bonds_accepted": 1, "angle_from_the_leaving_atom": 94}, {"atoms": "As5–F8", "group": "F", "length_ang": 2.387, "bond_order": 0.16, "charge": -0.61, "hydrogen_bonds_accepted": 1, "angle_from_the_leaving_atom": 169}], "other_changing_bonds": [{"atoms": "F8–H19", "length_ang": 1.161, "bond_order": 0.39}, {"atoms": "O9–H26", "length_ang": 1.565, "bond_order": 0.18}, {"atoms": "O12–H19", "length_ang": 1.191, "bond_order": 0.43}, {"atoms": "O12–H26", "length_ang": 1.025, "bond_order": 0.66}]}, {"point": "the products' complex", "molecules": "AsH₃O₃ + AsH₂O₂F + H₃O⁺ + 3 H₂O", "free_energy_at_25_C_kJ_per_mol": {"ωB97M-V": -1.6, "PBE0-D3(BJ)": -0.4, "r²SCAN-D4": -2.5, "LC-ωPBE-D3(BJ)": 6.6, "ωB97M-V in C-PCM": 2.2}, "energy_without_thermal_terms_by_ωB97M-V_kJ_per_mol": -74.7, "centre": "As5", "centre's_charge": 1.46, "centre's_neighbours": [{"atoms": "As5–O4", "group": "OH(As), which leaves", "length_ang": 3.882, "bond_order": 0, "charge": -0.81, "hydrogen_bonds_accepted": 1}, {"atoms": "As5–O6", "group": "OH", "length_ang": 1.76, "bond_order": 0.92, "charge": -0.84, "hydrogen_bonds_accepted": 0}, {"atoms": "As5–O7", "group": "OH", "length_ang": 1.793, "bond_order": 0.83, "charge": -0.81, "hydrogen_bonds_accepted": 1}, {"atoms": "As5–F8", "group": "F", "length_ang": 1.882, "bond_order": 0.53, "charge": -0.56, "hydrogen_bonds_accepted": 2}]}], "barrier": {"at_25_C_kJ_per_mol": {"ωB97M-V": 51.2, "PBE0-D3(BJ)": 53.4, "r²SCAN-D4": 50.3, "LC-ωPBE-D3(BJ)": 58.1, "ωB97M-V in C-PCM": 57.6}, "range_over_the_methods_kJ_per_mol": 7.8, "that_range_as_percent_of_ωB97M-V's_barrier": 15, "by_ωB97M-V_it_runs": "from the separate reactants to saddle 1", "its_parts_by_ωB97M-V_kJ_per_mol": {"energy_in_a_vacuum": -53.2, "the_continuum": 46.9, "zero_point_energy": 4.4, "thermal_enthalpy": 2.1, "minus_T_times_entropy": 51.1}, "the_same_rise_by_the_structures'_B3LYP-D4_kJ_per_mol": 38.0}, "rates": [{"celsius": 25, "barrier_by_ωB97M-V_kJ_per_mol": 51.2, "log10_of_the_rate_per_second_with_1_mol_per_L_of_etchant_with_its_parts_together": {"ωB97M-V": 3.8, "PBE0-D3(BJ)": 3.4, "r²SCAN-D4": 4.0, "LC-ωPBE-D3(BJ)": 2.6, "ωB97M-V in C-PCM": 2.7}}, {"celsius": 80, "barrier_by_ωB97M-V_kJ_per_mol": 61.3, "log10_of_the_rate_per_second_with_1_mol_per_L_of_etchant_with_its_parts_together": {"ωB97M-V": 3.8, "PBE0-D3(BJ)": 3.5, "r²SCAN-D4": 3.9, "LC-ωPBE-D3(BJ)": 2.8, "ωB97M-V in C-PCM": 2.9}}], "net_reaction": {"about": "That bond's reaction with the neutral reagent, between separate molecules in the continuum with no explicit water, each at 1 mol/L but for water, which is pure. Against eight measured equilibria, ωB97M-V's net reactions are 28 kJ/mol (109%) too favourable for the four in which HF replaces a borate's OH, and 6 (47%) off on average for the rest. Against the NBS tables (Wagman et al., J. Phys. Chem. Ref. Data 11, Suppl. 2, 1982), ωB97M-V in SMD hydrates a lone HF 14 kJ/mol (43%) too weakly, and a water 4 kJ/mol (16%) too strongly, which by itself makes the side with HF too high.", "smiles": "F + O[As](O)O[As](O)O >> O[As](O)F + O[As](O)O", "free_energy_at_25_C_kJ_per_mol": {"ωB97M-V": -40.6, "PBE0-D3(BJ)": -36.3, "r²SCAN-D4": -43.7, "LC-ωPBE-D3(BJ)": -38.8, "CCSD(T)": -33.0, "ωB97M-V in C-PCM": -33.1}, "energy_without_thermal_terms_by_ωB97M-V_kJ_per_mol": -20.7}, "starts_in_the_search": 9597, "series": ["M(OH)₂–OM(OH)₂, in which what changes is the element M", "As(OH)₂–OAs(OH)₂ with each etchant"], "structures_ang": {"the separate cluster": ["O -0.747 1.045 1.390", "As 0.690 1.654 0.398", "O 1.780 0.318 0.911", "O 0.170 0.983 -1.211", "As -0.522 -0.645 -1.642", "O 0.636 -1.676 -0.636", "O -1.847 -0.708 -0.430", "H -1.339 1.792 1.585", "H 1.476 -0.529 0.504", "H 1.302 -2.069 -1.226", "H -1.599 -0.164 0.357"], "the reactants' complex": ["O 1.763 0.419 -1.124", "As 1.702 -1.395 -0.910", "O 3.416 -1.452 -0.265", "O 0.838 -1.423 0.692", "As 1.183 -0.494 2.250", "O 2.921 -0.906 2.421", "O 1.502 1.142 1.491", "F -2.626 0.232 1.779", "O -0.553 1.437 -1.588", "O -2.155 -0.544 -2.192", "O -1.850 -1.526 0.377", "O -1.036 2.152 0.833", "H 1.875 0.841 -0.232", "H 3.779 -2.347 -0.385", "H 3.319 -1.048 1.530", "H 0.640 1.608 1.366", "H -3.055 -0.290 -2.458", "H 0.376 1.014 -1.487", "H -0.810 1.758 -0.648", "H -2.292 -0.562 1.158", "H -1.192 0.697 -1.851", "H -1.820 -1.105 -2.911", "H -0.861 -1.541 0.478", "H -2.009 -1.250 -0.557", "H -1.368 3.050 0.988", "H -1.685 1.533 1.246"], "saddle 1": ["O -2.390 -1.921 -1.241", "As -1.577 -3.139 -0.151", "O -0.591 -3.879 -1.425", "O -0.194 -1.961 0.441", "As 0.833 -0.588 -0.551", "O 1.163 -1.855 -1.815", "O -0.625 0.177 -1.283", "F 2.024 0.780 -2.102", "O -0.569 2.611 0.028", "O -0.636 -1.000 2.754", "O 0.134 1.640 2.562", "O 1.587 2.964 -1.351", "H -3.227 -1.633 -0.836", "H 0.056 -3.229 -1.797", "H 1.549 -1.424 -2.598", "H -1.348 -0.488 -1.393", "H -0.335 2.330 0.942", "H -0.811 1.770 -0.424", "H 1.836 1.865 -1.736", "H -0.100 -1.422 3.444", "H -0.347 -0.053 2.734", "H -0.376 -1.605 1.400", "H 1.098 1.709 2.659", "H -0.225 2.176 3.287", "H 2.314 3.284 -0.791", "H 0.757 2.892 -0.755"], "the products' complex": ["O 0.000 1.035 -1.887", "As -1.679 0.410 -2.301", "O -1.921 -0.749 -0.957", "O -2.609 1.743 -1.455", "As -0.841 1.761 2.000", "O -2.111 2.553 1.075", "O -1.231 0.087 1.491", "F 0.507 1.979 0.704", "O 0.725 -1.728 1.890", "O 1.754 -0.837 -1.525", "O 2.532 0.075 0.794", "O 0.143 -2.592 -0.691", "H 0.049 1.436 -0.991", "H -1.707 -0.362 -0.061", "H -2.273 2.187 0.159", "H -0.537 -0.572 1.776", "H 1.520 -1.189 1.680", "H 0.911 -2.183 2.726", "H -2.702 2.514 -2.042", "H 1.097 -0.096 -1.773", "H 2.187 -0.508 -0.671", "H 1.135 -1.630 -1.225", "H 1.984 0.884 0.859", "H 3.442 0.341 1.000", "H -0.680 -2.070 -0.851", "H 0.303 -2.492 0.275"]}, "run_times": ["search by a learned potential (OrbMol-v2) plus a model of solvation (26 atoms): 638 s on 32 vCPUs (AMD EPYC).", "convergence of saddles, with the descents to their ends, by B3LYP-D4 in C-PCM water, in PySCF, 5 runs (26 atoms): 199 to 2,139 s each on 8 vCPUs (AMD EPYC, Intel Xeon).", "relaxation of the lowest candidates by B3LYP-D4 in C-PCM water, in PySCF, 2 runs (26 atoms): 497 to 529 s each on 8 vCPUs (Intel Xeon).", "vibrations by B3LYP-D4 in C-PCM water, in PySCF, 3 runs (26 atoms): 633 to 710 s each on 32 vCPUs (AMD EPYC, Intel Xeon).", "def2-TZVPD single points in PySCF, in four functionals in SMD water, and in ωB97M-V also in C-PCM and a vacuum, 5 runs (26 atoms): 600 to 791 s each on 8 vCPUs (AMD EPYC, Intel Xeon).", "search by a learned potential (OrbMol-v2) plus a model of solvation, 2 runs (11 to 15 atoms): 75 to 392 s each on 16 vCPUs (AMD EPYC, Intel Xeon).", "relaxation of the lowest candidates by B3LYP-D4 in C-PCM water, in PySCF, 5 runs (2 to 15 atoms): 12 to 191 s each on 4 vCPUs (AMD EPYC, Intel Xeon).", "vibrations by B3LYP-D4 in C-PCM water, in PySCF (11 atoms): 98 s on 16 vCPUs (AMD EPYC).", "vibrations by B3LYP-D4 in C-PCM water, in PySCF, 4 runs (2 to 15 atoms): 7 to 311 s each on 4 vCPUs (AMD EPYC).", "search by a learned potential (OrbMol-v2) plus a model of solvation, 3 runs (2 to 7 atoms): 11 to 149 s each on 4 vCPUs (AMD EPYC).", "def2-TZVPD single points in PySCF, in four functionals in SMD water, and in ωB97M-V also in C-PCM and a vacuum, 5 runs (2 to 15 atoms): 11 to 196 s each on 4 vCPUs (AMD EPYC)."]}